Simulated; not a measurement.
{"material": "amorphous SiO₂/largely crystalline HfO₂ with an oxide layer of 50% Al and 50% Ta", "family": "dipole layers between amorphous silica and largely crystalline hafnia", "design": {"dopant": "Ta", "codopant": "Al", "share": 50}, "added_cations_1e14_per_cm2": {"Al": 3.63, "Ta": 3.63}, "method": "Learned potentials made this structure. NEP89 quenched the two films, and PET-MAD relaxed them, and then, with every mass set to 25 u, melted the middle of the stack at 5000 K, held it at 3200 K for 4.5 ps, cooled it to 1400 K in 9 ps and then to 100 K, and relaxed it. r²SCAN at 500 eV (PAW, Γ point, dipole correction) then relaxed it for up to 12 steps, towards 0.12 eV/Å. Atoms tagged 0 stayed where the potentials put them, and those tagged 2 moved as one body. The undoped stacks' and crystalline oxides' values were calculated beforehand in the DFT code, with the same PAW files. A threshold shift is the vacuum step of a blank, which is the same stack with a layer of HfO₂, less this stack's.", "check_against_measurements": "This method missed its check: for six elements, differences between mean shifts were 0.32 V off, where 0.25 was allowed and predicting no change gives 0.44. That supports a large change's direction, and not its size. The other quantities are unchecked. Measured with Al alone, in other stacks: +40 mV for each 10¹⁴/cm² (Suarez-Segovia et al., IEEE Electron Device Letters), and +0.12 V for 0.56 nm of its oxide (Zheng et al., IEEE Transactions on Electron Devices, 2022).", "limits": "There is no silicon channel, gate metal or fixed charge, and the layer was put at the interface by hand. The potentials have no explicit long-range electrostatics. PET-MAD's energies favour large dipoles more than r²SCAN's do, so it probably exaggerates differences between layers. The slab's free faces can set its gap. The melt's height is fixed by an assumed volume for each oxide, which the added thickness mostly repeats.", "note": "This is one small glass. Its step scatters from glass to glass by 0.6 to 1.2 V, depending on the layer, so only the mean of many is a prediction. A state's shares are as the DFT code divides it among the atoms, and another division would give other shares.", "zero_of_the_shifts": "The blank only adds HfO₂ to HfO₂, which should shift nothing, yet its vacuum step lies 0.26 ± 0.05 V from that of the stack with no layer, for an unknown cause. So the zero of these shifts is unsure by about that much, and those from the blank were mostly more negative than the measured ones.", "threshold_shift_of_all_cells_V": {"mean": 0.101, "standard_error": 0.066, "cells": 125, "mean_from_the_stack_with_no_layer": 0.368}, "r2SCAN": {"vacuum_step_hafnia_less_silica_eV": -2.198, "slab_gap_eV": 4.129, "highest_filled_state_shares": {"O": 0.95, "Si": 0.02, "Hf": 0.02, "Al": 0.01, "Ta": 0.01}, "lowest_empty_state_shares": {"O": 0.36, "Si": 0.0, "Hf": 0.18, "Al": 0.0, "Ta": 0.45}, "threshold_shift_V": 0.859, "largest_force_left_eV_per_angstrom": 0.098, "dopants": {"Al": {"effective_coordination_number": 4.1, "oxygen_bond_angstrom": 1.784, "share_of_its_oxygens_on_Si": 0.27, "share_of_its_oxygens_on_Hf": 0.53}, "Ta": {"effective_coordination_number": 4.72, "oxygen_bond_angstrom": 1.918, "share_of_its_oxygens_on_Si": 0.24, "share_of_its_oxygens_on_Hf": 0.53}}, "Si_O_Si_bridges": 43, "oxygens_on_one_Si": 10, "O_O_bonds": 0}, "structure_from_the_learned_potentials": {"cell_angstrom": [10.5, 10.5, 30.0], "elements": "O Si O O O O Si O O O Si O O O Si O O Si O Si O Si O O O Si O Si Si O Si Si O O O O Si O O O O O Si O O O O O Si Si Si Si O O O O O O O O Si O O Si Si Si O O Si O Si O Hf O O O Hf Hf Hf O O O Hf Hf O O O Hf Hf O O Hf O O O O Hf O O Hf Hf Hf O O O O O O Hf O Hf O O O O O Hf O Hf Hf O Hf O Hf O O O O O O Hf O Hf O O O O O Hf Hf O O O O O O O Al Al Al O O Ta Ta Ta Ta O Al O O O O O O O O O O", "tags": "101011110110010110111010100010111101110000100001001010100100000101101100222222211122122112121111122112221122211121212121212121212211221212111211111111111111111111111111", "positions_angstrom": [[7.298, 2.493, 13.984], [9.276, 6.598, 9.171], [1.278, 10.057, 10.381], [2.996, 5.014, 5.454], [8.96, 2.884, 10.462], [9.705, 8.116, 12.341], [10.421, 4.556, 13.112], [0.401, 10.305, 12.821], [1.563, 6.036, 7.185], [8.715, 6.341, 10.689], [0.21, 0.338, 11.303], [9.256, 2.443, 7.739], [2.486, 1.594, 9.178], [5.004, 1.533, 13.355], [8.118, 1.306, 7.628], [9.182, 0.292, 10.755], [5.336, 7.958, 14.598], [5.619, 5.34, 8.725], [3.419, 0.828, 11.454], [2.713, 0.31, 10.13], [9.827, 3.214, 13.769], [3.418, 9.474, 7.708], [2.49, 2.107, 13.671], [8.483, 7.932, 8.653], [5.968, 3.79, 12.191], [4.455, 5.193, 6.157], [5.246, 6.572, 5.795], [1.819, 4.564, 6.521], [6.265, 2.319, 12.769], [4.248, 5.209, 7.815], [3.487, 0.985, 13.064], [0.077, 3.18, 10.524], [4.93, 6.213, 12.688], [0.351, 4.384, 11.57], [0.328, 7.123, 9.117], [7.291, 7.208, 12.901], [0.037, 8.881, 13.491], [3.387, 4.255, 12.06], [0.644, 3.569, 9.026], [4.739, 2.2, 7.871], [10.146, 8.079, 6.743], [4.772, 8.794, 7.132], [8.707, 6.851, 12.238], [6.522, 4.073, 8.206], [7.016, 1.912, 6.594], [3.622, 9.763, 9.311], [6.17, 6.789, 8.253], [6.976, 1.451, 11.606], [5.922, 2.996, 7.115], [5.887, 7.631, 6.879], [8.093, 1.488, 10.467], [8.675, 8.676, 7.227], [3.276, 9.999, 13.629], [8.685, 10.321, 7.276], [0.705, 1.882, 11.234], [0.257, 4.085, 6.418], [2.465, 3.141, 7.043], [9.57, 9.254, 14.75], [2.119, 8.528, 7.561], [7.323, 1.287, 9.042], [10.026, 3.853, 7.872], [3.101, 0.407, 6.975], [5.366, 3.873, 5.855], [5.999, 6.726, 13.791], [0.922, 7.451, 7.624], [8.641, 2.775, 14.776], [9.339, 5.727, 13.238], [9.201, 5.213, 8.272], [4.829, 4.873, 11.779], [5.209, 5.295, 10.261], [3.167, 1.871, 7.723], [7.318, 8.254, 6.389], [9.741, 2.438, 23.016], [8.386, 9.441, 24.477], [3.136, 5.937, 24.487], [8.386, 5.937, 24.478], [9.754, 5.936, 23.01], [7.085, 4.185, 24.116], [9.754, 9.439, 23.008], [4.446, 4.167, 19.072], [6.775, 7.814, 18.853], [1.491, 7.73, 18.794], [1.839, 7.687, 24.117], [7.091, 7.688, 24.108], [9.46, 5.97, 20.879], [8.328, 0.701, 22.526], [5.936, 2.44, 24.545], [0.291, 9.298, 19.239], [8.166, 7.615, 20.51], [3.078, 4.18, 22.536], [3.791, 0.879, 18.69], [1.831, 0.689, 24.124], [4.405, 7.839, 19.188], [4.285, 9.652, 20.866], [7.233, 4.912, 18.551], [5.142, 5.779, 17.175], [3.489, 8.573, 14.974], [0.684, 2.438, 24.546], [5.607, 4.185, 22.732], [5.398, 2.25, 18.892], [2.938, 4.205, 20.446], [4.502, 5.938, 23.014], [0.358, 4.185, 22.733], [5.946, 5.943, 24.536], [1.736, 5.785, 20.304], [1.412, 0.529, 19.035], [3.09, 7.69, 22.532], [5.606, 0.692, 22.732], [4.49, 2.439, 23.023], [1.694, 2.639, 20.207], [2.873, 0.658, 20.506], [4.212, 5.94, 20.902], [5.947, 9.436, 24.538], [7.016, 2.569, 20.052], [5.617, 7.689, 22.72], [9.285, 0.61, 18.814], [7.084, 0.69, 24.115], [9.408, 2.406, 20.808], [4.501, 9.439, 23.016], [0.066, 2.285, 19.029], [3.127, 2.44, 24.505], [2.802, 7.606, 20.404], [8.328, 4.179, 22.528], [8.29, 4.336, 20.293], [0.694, 5.941, 24.541], [1.73, 9.342, 20.738], [3.135, 9.441, 24.488], [4.245, 2.314, 20.837], [0.358, 0.692, 22.733], [3.077, 0.701, 22.537], [5.53, 6.056, 19.259], [2.246, 4.806, 17.849], [1.833, 4.185, 24.123], [8.378, 2.44, 24.496], [0.26, 6.202, 16.477], [0.368, 7.688, 22.723], [5.693, 3.278, 17.062], [8.341, 7.69, 22.523], [7.931, 0.644, 20.366], [0.582, 5.914, 18.352], [9.492, 9.39, 20.834], [0.694, 9.435, 24.539], [8.378, 3.824, 15.966], [9.382, 7.687, 18.739], [1.235, 7.977, 14.118], [6.922, 5.957, 20.751], [9.899, 4.212, 18.872], [5.607, 9.23, 19.657], [8.009, 7.85, 17.595], [2.752, 3.824, 13.614], [6.366, 5.448, 14.753], [0.713, 1.913, 17.116], [9.457, 10.286, 16.288], [2.364, 0.915, 17.272], [6.953, 4.944, 16.51], [3.825, 4.346, 16.846], [7.892, 6.542, 16.542], [1.306, 6.447, 15.121], [3.293, 2.45, 16.831], [7.982, 9.45, 16.954], [6.987, 9.321, 20.834], [2.883, 6.835, 15.684], [3.644, 4.338, 15.035], [9.058, 1.414, 15.513], [3.117, 9.98, 16.35], [6.261, 0.348, 19.058], [1.281, 4.97, 13.955], [0.5, 9.709, 17.137]]}, "structure_after_r2SCAN": {"cell_angstrom": [10.5, 10.5, 30.0], "elements": "O Si O O O O Si O O O Si O O O Si O O Si O Si O Si O O O Si O Si Si O Si Si O O O O Si O O O O O Si O O O O O Si Si Si Si O O O O O O O O Si O O Si Si Si O O Si O Si O Hf O O O Hf Hf Hf O O O Hf Hf O O O Hf Hf O O Hf O O O O Hf O O Hf Hf Hf O O O O O O Hf O Hf O O O O O Hf O Hf Hf O Hf O Hf O O O O O O Hf O Hf O O O O O Hf Hf O O O O O O O Al Al Al O O Ta Ta Ta Ta O Al O O O O O O O O O O", "tags": "101011110110010110111010100010111101110000100001001010100100000101101100222222211122122112121111122112221122211121212121212121212211221212111211111111111111111111111111", "positions_angstrom": [[7.376, 2.453, 14.026], [9.276, 6.598, 9.171], [1.301, 10.067, 10.39], [2.996, 5.014, 5.454], [8.972, 2.9, 10.467], [9.782, 8.139, 12.371], [10.512, 4.568, 13.092], [0.45, 10.336, 12.82], [1.563, 6.036, 7.185], [8.768, 6.347, 10.702], [0.233, 0.359, 11.3], [9.256, 2.443, 7.739], [2.486, 1.594, 9.178], [5.053, 1.56, 13.36], [8.118, 1.306, 7.628], [9.209, 0.305, 10.741], [5.464, 8.016, 14.554], [5.619, 5.34, 8.725], [3.453, 0.862, 11.443], [2.732, 0.319, 10.132], [9.898, 3.204, 13.682], [3.418, 9.474, 7.708], [2.546, 2.116, 13.695], [8.483, 7.932, 8.653], [6.057, 3.818, 12.249], [4.455, 5.193, 6.157], [5.246, 6.572, 5.795], [1.819, 4.564, 6.521], [6.337, 2.33, 12.799], [4.248, 5.209, 7.815], [3.54, 1.011, 13.05], [0.09, 3.194, 10.523], [5.008, 6.224, 12.696], [0.409, 4.411, 11.542], [0.328, 7.123, 9.117], [7.376, 7.221, 12.871], [0.153, 8.901, 13.496], [3.466, 4.25, 12.087], [0.644, 3.569, 9.026], [4.739, 2.2, 7.871], [10.146, 8.079, 6.743], [4.772, 8.794, 7.132], [8.801, 6.865, 12.241], [6.522, 4.073, 8.206], [7.016, 1.912, 6.594], [3.622, 9.763, 9.311], [6.17, 6.789, 8.253], [7.018, 1.466, 11.621], [5.922, 2.996, 7.115], [5.887, 7.631, 6.879], [8.113, 1.497, 10.461], [8.675, 8.676, 7.227], [3.321, 10.025, 13.61], [8.685, 10.321, 7.276], [0.723, 1.902, 11.236], [0.257, 4.085, 6.418], [2.465, 3.141, 7.043], [9.789, 9.289, 14.825], [2.119, 8.528, 7.561], [7.323, 1.287, 9.042], [10.026, 3.853, 7.872], [3.101, 0.407, 6.975], [5.366, 3.873, 5.855], [6.097, 6.756, 13.765], [0.922, 7.451, 7.624], [8.76, 2.774, 14.742], [9.446, 5.75, 13.244], [9.201, 5.213, 8.272], [4.903, 4.874, 11.798], [5.249, 5.28, 10.27], [3.167, 1.871, 7.723], [7.318, 8.254, 6.389], [10.048, 2.464, 23.019], [8.693, 9.468, 24.479], [3.443, 5.963, 24.489], [8.693, 5.963, 24.481], [10.061, 5.962, 23.012], [7.392, 4.211, 24.118], [10.061, 9.465, 23.01], [4.718, 4.194, 19.07], [7.066, 7.85, 18.864], [1.785, 7.739, 18.794], [2.146, 7.713, 24.119], [7.398, 7.714, 24.11], [9.763, 6.004, 20.873], [8.635, 0.728, 22.529], [6.243, 2.466, 24.547], [0.599, 9.31, 19.228], [8.466, 7.649, 20.51], [3.385, 4.206, 22.538], [4.088, 0.87, 18.695], [2.138, 0.716, 24.126], [4.701, 7.876, 19.203], [4.606, 9.686, 20.879], [7.526, 4.973, 18.523], [5.367, 5.816, 17.184], [3.616, 8.592, 14.922], [0.991, 2.464, 24.548], [5.914, 4.211, 22.734], [5.678, 2.283, 18.879], [3.243, 4.224, 20.463], [4.809, 5.964, 23.016], [0.665, 4.211, 22.736], [6.253, 5.969, 24.539], [2.048, 5.796, 20.297], [1.697, 0.56, 19.058], [3.397, 7.716, 22.535], [5.913, 0.718, 22.734], [4.797, 2.465, 23.026], [1.999, 2.666, 20.215], [3.179, 0.674, 20.507], [4.519, 5.961, 20.907], [6.254, 9.462, 24.54], [7.312, 2.618, 20.023], [5.924, 7.715, 22.722], [9.57, 0.658, 18.799], [7.392, 0.716, 24.118], [9.702, 2.423, 20.806], [4.808, 9.465, 23.018], [0.366, 2.319, 19.036], [3.434, 2.467, 24.507], [3.098, 7.617, 20.402], [8.636, 4.205, 22.53], [8.581, 4.377, 20.268], [1.002, 5.967, 24.543], [2.047, 9.359, 20.726], [3.442, 9.467, 24.49], [4.557, 2.339, 20.836], [0.665, 0.718, 22.735], [3.384, 0.727, 22.54], [5.819, 6.083, 19.251], [2.497, 4.82, 17.823], [2.14, 4.211, 24.125], [8.685, 2.466, 24.498], [0.471, 6.236, 16.484], [0.676, 7.714, 22.726], [5.959, 3.339, 17.054], [8.648, 7.716, 22.525], [8.23, 0.691, 20.362], [0.861, 5.937, 18.337], [9.808, 9.416, 20.829], [1.001, 9.461, 24.542], [8.57, 3.897, 15.88], [9.664, 7.714, 18.723], [1.371, 7.976, 14.064], [7.222, 5.983, 20.745], [10.191, 4.234, 18.873], [5.917, 9.266, 19.665], [8.286, 7.894, 17.589], [2.842, 3.823, 13.639], [6.496, 5.506, 14.75], [0.991, 1.921, 17.118], [9.713, 10.366, 16.341], [2.643, 0.913, 17.286], [7.174, 5.021, 16.474], [4.067, 4.361, 16.824], [8.102, 6.626, 16.499], [1.459, 6.461, 15.08], [3.582, 2.459, 16.878], [8.249, 9.517, 17.007], [7.294, 9.354, 20.843], [3.045, 6.844, 15.627], [3.798, 4.324, 15.026], [9.236, 1.462, 15.532], [3.381, 9.987, 16.345], [6.561, 0.391, 19.079], [1.372, 4.959, 13.956], [0.786, 9.753, 17.142]]}, "run_times": ["melt and quench of 2 cells with the learned potential PET-MAD, 64 runs (168 atoms): 2,241 to 5,120 s each on 4 vCPUs (AMD EPYC, Intel Xeon).", "r²SCAN relaxation, 128 runs (168 atoms): 85 to 1,260 s each on 16 vCPUs (AMD EPYC, Intel Xeon).", "HSE06 single point, 3 runs (168 atoms): 426 to 1,190 s each on 16 vCPUs (AMD EPYC, Intel Xeon)."]}